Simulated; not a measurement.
{"formula": "Pr4O4Se3", "space_group": "Amm2", "property": "elastic stiffness", "method": {"name": "r²SCAN, from the stresses under strains of about 1% with the atoms relaxed, at 0 K", "program": "our DFT code", "known_error": "In our tests of r²SCAN on semiconductors and insulators without moments, the bulk modulus was typically 6% from the measured one (167 crystals), and the shear modulus 4%, mostly too high (57)."}, "notes": ["The constants are the independent ones, in Voigt's notation, with x along a and y in the plane of a and b.", "The first three moduli are a polycrystal's, as Hill's means of Reuss's and Voigt's bounds, and they give the sound speeds and the Debye temperature. The hydrostatic bulk modulus is a single crystal's, in the limit of zero pressure. The minimum conductivity is Cahill's estimate of what vibrations alone would carry in the same solid fully disordered, at high temperature, and isn't the crystal's.", "An elastically stable crystal can still have unstable vibrations.", "With 4f held in the core, any softening from those electrons' order or their response to a strain is left out. In our tests on 19 such crystals of trivalent lanthanides, eight of them elements, the bulk modulus was typically 4% from the measured one.", "The remaining notes are on the crystal's structure and ground state.", "Pr is calculated as trivalent, with its 4f electrons held in the core, so their moment and levels are left out. Its PAW file is pslibrary's, regenerated with an added f projector that was set by agreement with VASP.", "Pr's filled 4f level can really lie above the anions' bands, and narrow the gap greatly.", "The gap in r²SCAN is typically 20 to 30% too narrow, by our tests."], "caution": "Some of these results are doubtful; see the notes after them.", "values": {"bulk_modulus_GPa": 85.4, "shear_modulus_GPa": 34.0, "young_modulus_GPa": 89.9, "poisson_ratio": 0.32, "elastically_stable": true, "elastic_constants_GPa": {"C11": 160, "C12": 48.5, "C13": 48.6, "C22": 178, "C23": 60.1, "C33": 124, "C44": 47.4, "C55": 9.3, "C66": 49.5}, "density_g_per_cm3": 6.32, "hydrostatic_bulk_modulus_GPa": 84.6, "bulk_modulus_bounds_GPa": [84.6, 86.3], "shear_modulus_bounds_GPa": [26.3, 41.6], "universal_anisotropy_index": 2.9, "bulk_over_shear_modulus": 2.52, "young_moduli_along_x_y_z_GPa": [137, 145, 97.1], "linear_compressibilities_along_x_y_z_per_TPa": [3.83, 2.82, 5.17], "longitudinal_sound_speed_km_per_s": 4.55, "transverse_sound_speed_km_per_s": 2.32, "mean_sound_speed_km_per_s": 2.6, "debye_temperature_K": 282, "minimum_lattice_thermal_conductivity_W_per_m_K": 0.68}, "measured": ["Measured on Pr4O4Se3 (phase not stated): density 6.48 g/cm³ (X-ray density).", "Measured on Pr4O4Se3 (phase not stated): density 6.42 g/cm³ (directly measured density)."], "structure": {"cell": {"a": 8.551, "b": 4.058, "c": 13.087}, "sites": [["Pr", "2a", 0, 0, 0], ["Pr", "2b", 0.5, 0, 0.0171], ["Pr", "4c", 0.2366, 0, 0.6838], ["O", "2a", 0, 0, 0.5878], ["O", "2b", 0.5, 0, 0.6154], ["O", "4c", 0.2438, 0, 0.0878], ["Se", "2a", 0, 0, 0.3116], ["Se", "4c", 0.3549, 0, 0.3556]], "relaxed_in": "r²SCAN", "starting_structure": "a measured one from the Crystallography Open Database"}, "ground_state": {"method": "r²SCAN", "program": "our DFT code", "energy_above_hull_meV_per_atom": 0, "magnetic_order_without_4f_moments": "none"}, "notes_on_the_results": {"notes": ["The crystal is so anisotropic that its polycrystal's shear modulus, and what follows from that, is only a rough guide."]}, "run_times": {"this_property": ["Our DFT code, r²SCAN relaxation in a fixed cell for the elastic constants, 7 runs (11 atoms, 96 k-points): from 11 s (1 step) to 41 s (6 steps) on 16 vCPUs (AMD EPYC), summing to 3.3 min."]}}